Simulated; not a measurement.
{"formula": "Th2BeSiC", "space_group": "P2_1/m", "property": "electric field gradients and quadrupole couplings", "method": {"name": "r²SCAN", "program": "dft", "known_error": "In our tests on 74 crystals, 83 quadrupole couplings of various elements lay typically 10% from the measured ones, and within 25% four times in five, though small ones can be far off."}, "notes": ["The gradients are for atoms at rest. Vzz is the tensor's principal value of largest size. A coupling is the size of eQVzz/h, for the isotope's tabulated quadrupole moment Q (Stone, IAEA, INDC(NDS)-0833, 2021). A site's number counts its element's sites in the structure's order.", "Spin–orbit coupling is left out, which can move the gradients at and beside Th. In our tests it moved some heavy elements' by next to nothing, and Bi's in Bi₂Se₃ by over half.", "We haven't compared a gradient at Th1 and Th2 with measurement, so the known error doesn't cover it."], "caution": "Some of these results are doubtful; see the notes after them.", "values": {"sites": {"Th1": {"Vzz_1e21_V_per_m2": 23.1, "asymmetry": 0.43, "isotope": "229Th", "quadrupole_coupling_size_MHz": 1740, "highest_NQR_line_MHz": 505}, "Th2": {"Vzz_1e21_V_per_m2": -3.8, "asymmetry": 1.0, "isotope": "229Th", "quadrupole_coupling_size_MHz": 286, "highest_NQR_line_MHz": 75.7}, "Be": {"Vzz_1e21_V_per_m2": -0.48, "asymmetry": 0.45, "Vzz_axis": "towards a neighbouring C", "isotope": "9Be", "quadrupole_coupling_size_MHz": 0.62, "highest_NQR_line_MHz": 0.32}, "Si": {"Vzz_1e21_V_per_m2": -0.92, "asymmetry": 0.22}, "C": {"Vzz_1e21_V_per_m2": -0.81, "asymmetry": 0.69}}}, "structure": {"cell": {"a": 6.407, "b": 3.864, "c": 8.393, "beta": 108.55}, "sites": [["Th", "2e", 0.2088, 0.25, 0.3909], ["Th", "2e", 0.2262, 0.25, 0.9642], ["Be", "2e", 0.543, 0.25, 0.7514], ["Si", "2e", 0.6633, 0.25, 0.2977], ["C", "2e", 0.8286, 0.25, 0.8245]], "relaxed_in": "r²SCAN", "starting_structure": "a calculated one from the Alexandria database"}, "ground_state": {"method": "r²SCAN", "program": "dft", "energy_above_hull_meV_per_atom": 0, "magnetic_order": "none"}, "notes_on_the_results": {"notes": ["At Th1, Th2, Si and C, a coarser mesh of k-points may change the gradient by up to a quarter, or by 0.04 × 10²¹ V/m² where it is small.", "Where the asymmetry is near 1, Vzz's sign and axis say little."]}, "run_times": {"this_property": ["r²SCAN single point with electric field gradients, 2 runs (10 atoms): 14 s (968 k-points) and 23 s (2,100 k-points) on 16 vCPUs."]}}